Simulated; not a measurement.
{"formula": "MgZn3Se4", "space_group": "P-43m", "property": "Seebeck coefficient against doping and temperature", "of": {"carriers": "electrons"}, "method": {"name": "Boltzmann equation at a constant relaxation time, on HSE06's bands with spin–orbit coupling, as our own script fitted them to its levels and r²SCAN's", "program": "The DFT code and BoltzTraP2 26.3.1"}, "notes": ["BoltzTraP2 interpolated the bands from 61 k-points that symmetry leaves distinct, and misses further points near the edges by about 1 meV.", "Each mass is that of one parabolic band with as many electrons and the same conductivity or Seebeck coefficient.", "While one sign of carrier conducts, the coefficient depends on how the relaxation time changes with energy, and not on its length. The second set of values has scattering in proportion to the density of states, which in doped crystals missed measurements by more, nearly always falling short, and sometimes had the wrong sign.", "The highest power factor is sought among the dopings of 10¹⁷ to 10²¹ per cm³ that give the coefficient the carriers' own sign, and leave the Fermi level within 0.5 eV of the gap.", "Doping only moves the Fermi level in the static crystal's bands, which is crude at 10²¹ per cm³. Phonon drag and polarons are left out, and whether the crystal can be so doped or so heated isn't calculated.", "The remaining notes are on the crystal's structure and ground state.", "The gap in r²SCAN is typically 20 to 30% too narrow, by our tests."], "caution": "Some of these results are doubtful; see the notes after them.", "values": {"net_doping_per_cm3": [1e+18, 1e+19, 1e+20, 1e+21], "seebeck_coefficient_microvolt_per_K": {"300 K": [-255, -94, -24, null], "600 K": [-344, -161, -48, null], "900 K": [-398, -210, -72, null]}, "seebeck_coefficient_with_scattering_by_density_of_states_microvolt_per_K": {"300 K": [-206, -61, -8, null], "600 K": [-291, -115, -18, null], "900 K": [-342, -156, -29, null]}, "conductivity_over_relaxation_time_1e18_per_ohm_m_s": {"300 K": [0.18, 1.7, 13, null], "600 K": [0.17, 1.6, 13, null], "900 K": [0.16, 1.5, 13, null]}, "fermi_level_above_the_conduction_band_bottom_eV": {"300 K": [0.0, 0.1, 0.43, null], "600 K": [-0.07, 0.08, 0.43, null], "900 K": [-0.16, 0.04, 0.41, null]}, "conductivity_mass_in_electron_masses": {"300 K": [0.16, 0.17, 0.22, null], "600 K": [0.17, 0.17, 0.22, null], "900 K": [0.18, 0.18, 0.23, null]}, "seebeck_mass_in_electron_masses": {"300 K": [0.15, 0.15, 0.17, null], "600 K": [0.16, 0.16, 0.18, null], "900 K": [0.16, 0.16, 0.18, null]}, "highest_power_factor_over_relaxation_time_1e10_W_per_m_K2_s": {"300 K": 1.6, "600 K": 4.3, "900 K": 7.7}, "doping_at_that_power_factor_per_cm3": {"300 K": 5e+18, "600 K": 1e+19, "900 K": 3e+19}, "seebeck_coefficient_at_that_power_factor_microvolt_per_K": {"300 K": -134, "600 K": -136, "900 K": -137}, "gap_of_these_bands_eV": 2.5}, "structure": {"cell": {"a": 5.738}, "sites": [["Mg", "1a", 0, 0, 0], ["Zn", "3c", 0, 0.5, 0.5], ["Se", "4e", 0.2562, 0.2562, 0.2562]], "relaxed_in": "r²SCAN", "starting_structure": "an ordered model of a disordered alloy, made by putting other elements into a structure from the Materials Project or the Crystallography Open Database and relaxing it with the learned potential PET-OMat"}, "ground_state": {"method": "r²SCAN", "program": "dft", "energy_above_hull_meV_per_atom": 14, "magnetic_order": "none"}, "notes_on_the_results": {"notes": ["The bands are r²SCAN's, corrected by a fit to HSE06's own levels at 34 k-points. Near the edges the fit misses a point that is left out of it by about 1 meV, on average.", "The bands have a gap of 2.50 eV, against a gap of 2.01 eV in r²SCAN with spin–orbit coupling.", "Within 0.3 eV of their bottom, the conduction bands have minima at Γ (one valley).", "A null Seebeck coefficient at one doping is where the Fermi level would lie over 0.5 eV beyond the gap, which wasn't calculated."], "on_the_method": {"known_error": "In our only tests with gaps over 1 eV in r²SCAN, on three oxides and TiCoSb, whose gaps reach 2.2 eV, it fell short of all 14 measured coefficients, typically by a third."}}, "run_times": {"this_property": ["r²SCAN+SOC single point with band energies, 4 runs (8 atoms, 54 k-points): from 15 s (bands at 2 k-points) to 29 s (bands at 20 k-points) on 4 vCPUs, summing to 91 s.", "r²SCAN+SOC single point with band energies (8 atoms, 54 k-points, bands at 51 k-points): 19 s on 16 vCPUs (AMD EPYC).", "Gaussian-process model of a hybrid's correction to the bands, 3 runs: 1 s each on 4 vCPUs (AMD EPYC), summing to 3 s.", "HSE06+SOC single point with band energies, 2 runs (8 atoms, 3×3×3 k-mesh, light settings): 2.2 min (bands at 12 k-points) and 3.4 min (bands at 18 k-points) on 16 vCPUs (AMD EPYC).", "BoltzTraP2, band interpolation and Boltzmann transport (8 atoms, 22 bands, 61 irreducible k-points): 10 s on 4 vCPUs (AMD EPYC).", "BoltzTraP2, band interpolation and search for valleys (8 atoms, 22 bands, 61 irreducible k-points): 6 s on 4 vCPUs (AMD EPYC).", "Together these used 1.7 vCPU-hours."]}}